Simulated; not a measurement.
{"formula": "La5ZnSi2", "space_group": "I4/mcm", "property": "electric field gradients and quadrupole couplings", "method": {"name": "r²SCAN", "program": "dft", "known_error": "These runs use the DFT code's usual PAW data, as the ground state did."}, "notes": ["The gradients are for atoms at rest. Vzz is the tensor's principal value of largest size. A coupling is the size of eQVzz/h, for the isotope's tabulated quadrupole moment Q (Stone, IAEA, INDC(NDS)-0833, 2021). A site's number counts its element's sites in the structure's order.", "The gradients are those of the magnetic state, whose order, uneven filling of the orbitals or slight distortion can give a site a gradient or an asymmetry that the structure's symmetry forbids. Where it makes a site's atoms differ, the largest is given. An NQR line leaves out the hyperfine field of that order, which would split it."], "caution": "Some of these results are doubtful; see the notes after them.", "values": {"sites": {"La1": {"Vzz_1e21_V_per_m2": 15.0, "asymmetry": 0.0, "Vzz_axis": "along c", "isotope": "139La", "quadrupole_coupling_size_MHz": 75.0, "highest_NQR_line_MHz": 16.1}, "La2": {"Vzz_1e21_V_per_m2": 7.93, "asymmetry": 0.11, "Vzz_axis": "at 61° to its shortest bond (to Si)", "isotope": "139La", "quadrupole_coupling_size_MHz": 39.5, "highest_NQR_line_MHz": 8.45}, "Zn": {"Vzz_1e21_V_per_m2": 0.52, "asymmetry": 0.0, "isotope": "67Zn", "quadrupole_coupling_size_MHz": 1.53, "highest_NQR_line_MHz": 0.46}, "Si": {"Vzz_1e21_V_per_m2": 2.43, "asymmetry": 0.26}}}, "structure": {"cell": {"a": 7.987, "c": 14.512}, "sites": [["La", "4c", 0, 0, 0], ["La", "16l", 0.1802, 0.6802, 0.1446], ["Zn", "4a", 0, 0, 0.25], ["Si", "8h", 0.3889, 0.8889, 0]], "relaxed_in": "r²SCAN", "starting_structure": "a calculated one from the Alexandria database"}, "ground_state": {"method": "r²SCAN", "program": "dft", "energy_above_hull_meV_per_atom": 25, "magnetic_order": "ferromagnetic", "kind_of_order_is_decided_in_this_method": false}, "notes_on_the_results": {"notes": ["At Zn and Si, a coarser mesh of k-points may change the gradient by up to a quarter, or by 0.04 × 10²¹ V/m² where it is small.", "The remaining notes are on the crystal's structure and ground state.", "The magnetic order is undecided, since the lowest states are too close to rank with confidence. DFT often gives a metal weak moments that the real one lacks, so this one's may not be real."]}, "run_times": {"this_property": ["r²SCAN single point with electric field gradients (16 atoms, 432 k-points, spin-polarised): 17 min on 4 vCPUs (Intel Xeon).", "r²SCAN single point with electric field gradients on a coarser k-mesh as a check (16 atoms, 200 k-points, spin-polarised): 6.9 min on 4 vCPUs (Intel Xeon).", "Together these used 96 vCPU-minutes."]}}